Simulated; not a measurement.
{"formula": "NaVSi2O6", "space_group": "C2/c", "property": "relaxed structure and ground state", "method": {"name": "r²SCAN+D3", "program": "dft", "in_general": "The crystal is relaxed with density functional theory in a plane-wave PAW code, using r²SCAN+D3, with spin. That is r²SCAN, a meta-GGA functional, with the D3(BJ) correction for dispersion forces. DFT starts from a learned potential's guess (PET-MAD or PET-OMat) where that lies near the starting structure, and from the starting structure too where the guess goes far. A few collinear magnetic orders are tried wherever a moment survives, and the relaxation keeps the starting symmetry unless such an order lowers it. All this is at 0 K, for perfectly ordered crystals, without zero-point energy, spin–orbit coupling or a Hubbard U. D3 adds an attraction between pairs of atoms, whose strength goes by their elements and their numbers of neighbours. It is used with Becke–Johnson damping and without its three-body term. D4 has one, but its pair terms differ too, since they depend on charges and have other fitted numbers. In the binding between layers, chains or molecules, that difference outweighed the triples in about half of 38 crystals that we compared. For some elements the pairs' strength can change abruptly with the number of neighbours, which put steps of up to 75 meV per atom in the energies of their measured crystals as we scaled the cells. Such steps turned up with Cr, Mn, Fe, Co, Ni, Ge, Mo, Tc, Ru, Pd, In, Sn, W, Re, Tl and Pb, though seldom with some of them."}, "structure": {"cell": {"a": 9.617, "b": 8.666, "c": 5.271, "beta": 106.43}, "sites": [["Na", "4e", 0, 0.1975, 0.25], ["V", "4e", 0, 0.5924, 0.25], ["Si", "8f", 0.2077, 0.0917, 0.7588], ["O", "8f", 0.1165, 0.4176, 0.1478], ["O", "8f", 0.1371, 0.2587, 0.6882], ["O", "8f", 0.1466, 0.012, 0.988]], "relaxed_in": "r²SCAN+D3", "starting_structure": "a measured one from the Crystallography Open Database", "before_relaxation": {"space_group": "C2/c", "cell": {"a": 9.634, "b": 8.741, "c": 5.296, "beta": 106.9}, "sites": [["Na", "4e", 0, 0.1986, 0.25], ["V", "4e", 0, 0.5949, 0.25], ["Si", "8f", 0.2082, 0.0906, 0.7608], ["O", "8f", 0.1153, 0.4205, 0.144], ["O", "8f", 0.139, 0.2569, 0.6946], ["O", "8f", 0.1476, 0.0092, 0.9868]]}}, "values": {"volume_Å3_per_atom": 10.53, "density_g_per_cm3": 3.56, "formation_energy_eV_per_atom": -2.862, "band_gap_eV": 1.07, "least_direct_gap_eV": 1.07, "magnetic_order": "antiferromagnetic", "net_spin_moment_μB_per_formula_unit": 0.0, "largest_atomic_spin_moment_μB": 1.49}, "measured": ["Measured at 296 K: a = 9.634 Å, b = 8.741 Å, c = 5.296 Å and β = 106.90° (Ohashi et al., Acta Crystallographica C, 1994; COD 2010143). The relaxed volume is 1.3% smaller. In the measured cell, the relaxed fractional coordinates put every atom within 0.04 Å of its measured place."], "notes_on_the_results": {"notes": ["Relaxed NaVSi₂O₆: space group C2/c, 20 atoms in the primitive cell, 10.53 Å³ per atom, 3.56 g/cm³", "Neighbours: Na has 8 O (6 at 2.35 to 2.42 and 2 at 2.75 Å). V has 6 O (2 at 1.94, 2 at 2.04 and 2 at 2.08 Å) [VO₆ octahedron, angles 83 to 96°]. Si has 4 O at 1.60 to 1.65 Å [SiO₄ tetrahedron, angles 106 to 117°]. O1 has 1 Si at 1.62 Å, 2 V at 2.04 and 2.08 Å and 1 Na at 2.35 Å. O2 has 1 Si at 1.60 Å, 1 V at 1.94 Å (Si–O–V 146°) and 1 Na at 2.37 Å. O3 has 2 Si at 1.64 and 1.65 Å (139° apart) and 2 Na at 2.42 and 2.75 Å. The shortest Na–Si distance is 3.00 Å, Si–Si 3.08 Å, V–V 3.08 Å, Na–V 3.20 Å and V–Si 3.24 Å.", "Formation energy: −2.862 eV per atom, from bcc Na (space group Im-3m), bcc V (space group Im-3m), Si (space group Fd-3m) and O₂ molecules.", "Magnetism: antiferromagnetic, with no net moment. Spins are opposed in all of the V–V pairs at 3.08 Å. The spins form alternating (001) layers, 2.5 Å apart. The moments within atomic spheres, whose radii are about 0.4 of each atom's shortest bond and so grow with it, are V ±1.49 μB.", "This is the lowest state found from 11 collinear starts. On the structure relaxed from parallel spins, rougher runs with fewer k-points give the states these energies in meV per V, by the share of V–V pairs that are opposed: this order (all at 3.11 Å and all at 5.48 Å), −8.6; all at 3.11 Å and half at 5.48 Å, −8.4; all at 3.11 Å and none at 5.48 Å, −8.2; half at 3.11 Å and half at 5.48 Å, −4.4; parallel, 0. With each relaxed and with the full k-points, this state lies 13.5 meV per V below parallel spins. The list leaves out further states, from −4.1 up.", "Band gap (r²SCAN+D3): 1.07 eV, direct, at the zone-boundary point k = (1, 0, 0). The valence bands are as high at a point near k = (0, 0.65, 0), to within 0.01 eV. Here k is in the reciprocal axes of the conventional cell."]}, "run_times": {"this_calculation": ["r²SCAN+D3 single point, 5 runs (20 atoms): from 6 s (60 k-points, light settings) to 16 s (60 k-points, spin-polarised, light settings) on 4 vCPUs (AMD EPYC), summing to 59 s.", "r²SCAN+D3 single point, 11 runs (spin-polarised): from 7 s (40 atoms, 32 k-points, light settings) to 32 s (20 atoms, 175 k-points) on 16 vCPUs, summing to 3.0 min.", "r²SCAN+D3 relaxation, 2 runs (20 atoms, spin-polarised): 13 s (90 k-points, 7 steps) and 16 s (45 k-points, 6 steps) on 16 vCPUs.", "r²SCAN+D3 single point with band energies, 2 runs (20 atoms, 175 k-points, spin-polarised): 42 s (bands at 25 k-points) and 73 s (bands at 107 k-points) on 16 vCPUs (AMD EPYC).", "s-dftd3, D3 dispersion energies at several volumes (20 atoms): 1 s on 4 vCPUs (AMD EPYC).", "Together these used 91 vCPU-minutes."]}}